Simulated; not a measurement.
{"formula": "NbCuZn11", "space_group": "C2/m", "property": "optical response and colour of a metal", "method": {"name": "r²SCAN", "program": "dft", "known_error": "In our tests on 21 metals, its reflectance near 633 nm missed the measured one by 4 percentage points in the median, but by 19 to 28 in copper, TiN and AuAl₂, and in an earlier test by 38 in VN."}, "notes": ["The spectrum is that of independent particles, without local fields or spin–orbit coupling. The free electrons' damping isn't calculated, but taken as 0.1 eV. The transitions between bands are smeared by 0.1 eV, and their lifetimes, which would smooth peaks and dips, are left out.", "A reflectance is a flat surface's at normal incidence, and the colour is that of its mirror reflection in daylight. They and ε are means over polarisations. The film is free-standing and has that mean ε, and the sunlight is AM1.5G. The sphere is far smaller than the wavelength, and a value for a range is a mean over photon energy. The dip is the lowest clear local minimum from 390 to 750 nm, and its place is only rough.", "The lowest plasmon is taken as the first energy at which ε₁ rises through zero with an ε₂ under 2, or under 5 if that zero is sharp. The strongest peak of energy loss can lie far higher. Over 8 eV ε₁ often grazes zero, so the plasmon can be many eV wide, and another zero could have counted. Its energy hasn't been tested against measurement."], "values": {"unscreened_plasma_energy_of_free_electrons_eV": 4.37, "least_unscreened_plasma_energy_over_polarisations_eV": 3.92, "polarisation_of_plasmon_and_onset": "in the direction in which the crystal conducts best", "lowest_plasmon_eV": 13.29, "interband_onset_eV": null, "reflectance_percent": {"450 nm": 57, "550 nm": 55, "633 nm": 50, "650 nm": 50}, "permittivity_at_633_nm": {"ε1": 8.8, "ε2": 21}, "dip_in_reflectance": {"wavelength_nm": 650, "reflectance_percent": 50}, "interband_ε2": {"0.5 eV": 63, "0.75 eV": 47, "1 eV": 35, "1.25 eV": 28, "1.5 eV": 29, "2 eV": 22, "3 eV": 29, "5 eV": 6.1}, "colour_CIELAB": {"L*": 79, "a*": -3, "b*": -3, "C*": 4}, "sunlight_absorbed_by_an_opaque_piece_percent": 41, "daylight_through_a_10_nm_film_percent": 16, "width_of_hyperbolic_range_eV": 0.0, "absorption_of_a_small_sphere_in_water_um2_per_um3": {"400 to 700 nm": 8.8, "700 to 1350 nm": 4.8}, "mean_interband_ε2_from_800_to_2500_nm": 38}, "structure": {"cell": {"a": 5.09, "b": 11.933, "c": 6.511, "beta": 112.98}, "sites": [["Nb", "2a", 0, 0, 0], ["Cu", "2d", 0, 0.5, 0.5], ["Zn", "2c", 0, 0, 0.5], ["Zn", "4e", 0.25, 0.25, 0], ["Zn", "8j", 0.1006, 0.3963, 0.2103], ["Zn", "8j", 0.184, 0.172, 0.3505]], "relaxed_in": "r²SCAN", "starting_structure": "a calculated one from the Alexandria database"}, "ground_state": {"method": "r²SCAN", "program": "dft", "energy_above_hull_meV_per_atom": 36, "magnetic_order": "none"}, "notes_on_the_results": {"notes": ["The free electrons' plasma energy is 4.37 eV (4.9 along a, 4.2 perpendicular to the ab plane and 3.9 along b). The plasmon is given for light polarised in the direction in which the crystal conducts best. That polarisation's ε₁ first rises through zero at 1.43 eV, but with an ε₂ of 24 that is too damped to count as a plasmon. The lowest zero that is sharp, or has little loss, is the plasmon at 13.29 eV.", "Up to 8 eV, the mean ε₂ of the transitions between bands has a local peak of 29 at 3.1 eV. For light polarised in the direction in which the crystal conducts best, the ε₂ of the transitions between bands is already over 1 at 0.3 eV, the lowest energy that is looked at, so no onset is given. A clear window, in which it stays under 1 just above the plasmon, is looked for only where the plasmon lies under 5 eV.", "At 633 nm, depending on the polarisation, the reflectance runs from 48 to 51%, a contrast of 3 points.", "The absorption of a small sphere of it in water has no strong, clear peak between 0.5 and 5 eV, but rises to 48 μm² per μm³ by 5 eV. The sphere's plasmon needs ε₁ near −3.5 and a small ε₂.", "From 0.69 eV to 1.42 eV, ε₁ is negative for one polarisation and positive for another, and that is the widest of several such stretches. But to count as hyperbolic it has to be larger in size than ε₂ in both, and no such range is 0.05 eV wide. Within that stretch it comes nearest at 1.27 eV, where ε is −5.2 + 25i along a and 6.0 + 28i perpendicular to the ab plane."]}, "run_times": {"this_property": ["r²SCAN single point with independent-particle optics (13 atoms, 375 k-points, 146 bands, k·p interpolation between the k-points): 77 s on 16 vCPUs (AMD EPYC)."]}}